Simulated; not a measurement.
{"material": "P-6m2 ZrTe(10-11) on Fm-3m Pt(111)", "family": "joints between two conductors", "design": {"substrate": "Pt", "film": "ZrTe", "fit": 1}, "method": "One abrupt interface between two stoichiometric slabs in vacuum, at 0 K, with the film strained to the substrate. Indices are on the axes of each space group's standard setting. Each crystal was relaxed beforehand in r²SCAN+rVV10 in VASP. The learned potential PET-MAD ranked its faces and endings, and with D3 chose the arrangement, and but for magnetic metals and some other magnets set the film's thinning and inner displacements and each slab's far face, which DFT holds as they are. r²SCAN+rVV10 in our DFT code (PAW, 480 eV, dipole correction) relaxed up to 6 Å on each side of the interface, and the same atoms of each slab alone, for up to three pairs of endings. The values are those of the pair with the highest work of separation less the cost of its two cuts, which is the potential's less what the bare slabs gain in DFT.", "check_against_measurements": {"summary": "The works were compared with published values for 30 pairs. The 6 pairs of solid elements, whose values rest on estimated surface energies, were 0.27 J/m² off (root mean square), but the 24 of a metal on a carbide, nitride or boride, mostly measured as liquid drops and then raised by 28% (the median by which the solid metals' calculated surface energies exceed their liquids' measured surface tensions), were 1.3 J/m² too high on average, and their differences hardly beat predicting none (1.15 against 1.26 J/m²). The work functions of 41 faces, nearly all of elements, were 0.31 eV off, and 0.11 eV too low on average. Works between other compounds, and the distance, are unchecked. About a fifth of the library was added after this comparison: most of its magnets, ordered alloys and semimetals, every crystal of over 24 atoms, and those with Pr, Nd or a noble gas.", "properties": {"work of separation": {"bar": "missed, with an error in a change of 1.18 J/m², against a bar of 0.45 and 1.44 for predicting no change", "least_change_taken_as_resolved": "1.45 J/m²"}, "contact potential": {"bar": "missed, with an error in a change of 0.41 eV, against a bar of 0.30 and 0.82 for predicting no change", "least_change_taken_as_resolved": "0.45 eV"}}}, "warnings": ["Nothing tests how far the two crystals would react in time, or whether this interface could be grown. Other faces, endings or oxygen contents can give very different values."], "substrate": {"formula": "Pt", "space_group": "Fm-3m", "lattice_lengths_A": [3.935, 3.935, 3.935], "face": "(111)", "cells_in_the_ending": 1, "outer_planes_before_relaxing": "Pt, Pt at 2.3 Å", "bare_work_function_eV": 5.86}, "film": {"formula": "ZrTe", "space_group": "P-6m2", "lattice_lengths_A": [3.785, 3.785, 3.873], "face": "(10-11)", "cells_in_the_ending": 1, "outer_planes_before_relaxing": "Zr, Te at 0.4 Å, Zr at 2.5 Å, Te at 2.9 Å", "on_the_relaxed_bare_face": "each element's outermost atom lies at a depth of 0.0 Å for Te and 0.2 Å for Zr", "note": "The lattice lengths are the unstrained crystal's, and the bare levels the strained film's.", "bare_work_function_eV": 3.21}, "fit": "4 cells of ZrTe(10-11) on 12 of Pt(111), with [2-1-1-3] along [10-1], in 80.5 Å² and 112 atoms; the film is strained by +3.0% and +1.7% in the plane and −1.0% along its normal", "values": {"work_of_separation_J_per_m2": 3.83, "shortest_distance_across_A": 2.53, "contact_potential_eV": -2.65}, "standard_errors": {}, "definitions": {"work_of_separation_J_per_m2": "The energy to part the interface into two relaxed slabs, with the film still strained.", "shortest_distance_across_A": "The shortest distance between an atom of the substrate and one of the film.", "contact_potential_eV": "The film's work function less the substrate's, on the bare faces that join."}, "search": ["the learned potential PET-MAD, with D3's dispersion, relaxed 32 placings, and has a work of separation of 3.83 J/m² for this one", "ZrTe ends, before relaxing and in one cell of its face, in Zr, Te at 0.4 Å, Zr at 2.5 Å, Te at 2.9 Å"], "other_endings": [], "bonding": "shortest distance across 2.53 Å (Zr–Pt, the film's atom first); contacts within 1.17 times their covalent radii and 0.7 Å of both atoms' shortest: Zr–Pt 18.6 per nm² at 2.53–3.21 Å, Te–Pt 7.5 per nm² at 2.68–3.15 Å", "structure": {"cell_A": [[-5.566, 0.0, 0.0], [0.0, -14.46, 0.0], [0.0, 0.0, 38.4]], "symbols": "Pt Pt Pt Pt Pt Pt Pt Pt Pt Pt Pt Pt Pt Pt Pt Pt Pt Pt Pt Pt Pt Pt Pt Pt Pt Pt Pt Pt Pt Pt Pt Pt Pt Pt Pt Pt Pt Pt Pt Pt Pt Pt Pt Pt Pt Pt Pt Pt Pt Pt Pt Pt Pt Pt Pt Pt Pt Pt Pt Pt Pt Pt Pt Pt Pt Pt Pt Pt Pt Pt Pt Pt Te Zr Te Zr Te Zr Te Zr Te Zr Te Zr Te Zr Te Zr Te Zr Te Zr Te Zr Te Zr Te Zr Te Zr Te Zr Te Zr Te Zr Te Zr Te Zr Te Zr", "substrate_atoms": 72, "positions_from_the_learned_potential_A": [[-2.78, -11.24, 7.12], [-4.17, -10.44, 9.41], [-1.39, -12.05, 11.66], [-2.77, -11.24, 13.98], [-4.1, -10.46, 16.28], [-4.29, -12.2, 18.63], [-5.56, -11.24, 7.12], [-1.39, -10.44, 9.41], [-4.17, -12.05, 11.66], [-5.55, -11.24, 13.93], [-1.33, -10.43, 16.29], [-1.53, -11.96, 18.67], [-1.39, -8.83, 7.12], [-2.78, -8.03, 9.41], [-0.0, -9.64, 11.66], [-1.36, -8.86, 13.92], [-2.68, -8.04, 16.16], [-2.55, -9.45, 18.67], [-2.78, -6.42, 7.12], [-4.17, -5.62, 9.41], [-1.39, -7.23, 11.66], [-2.76, -6.43, 13.89], [-4.11, -5.63, 16.16], [-3.99, -7.18, 18.45], [-4.17, -8.83, 7.12], [-5.56, -8.03, 9.41], [-2.78, -9.64, 11.66], [-4.13, -8.85, 13.9], [-5.45, -8.06, 16.14], [-5.33, -9.64, 18.59], [-5.56, -6.42, 7.12], [-1.39, -5.62, 9.41], [-4.17, -7.23, 11.66], [-5.55, -6.43, 13.91], [-1.36, -5.58, 16.18], [-1.12, -7.15, 18.41], [-1.39, -4.01, 7.12], [-2.78, -3.21, 9.41], [-0.0, -4.82, 11.66], [-1.4, -4.01, 13.91], [-2.86, -3.22, 16.25], [-2.64, -4.82, 18.72], [-2.78, -1.6, 7.12], [-4.17, -0.8, 9.41], [-1.39, -2.41, 11.66], [-2.81, -1.61, 13.9], [-4.24, -0.81, 16.18], [-4.39, -2.31, 18.75], [-4.17, -4.01, 7.12], [-5.56, -3.21, 9.41], [-2.78, -4.82, 11.66], [-4.18, -4.01, 13.94], [-0.04, -3.18, 16.19], [-5.42, -4.81, 18.47], [-5.56, -1.6, 7.12], [-1.39, -0.8, 9.41], [-4.17, -2.41, 11.66], [-0.02, -1.6, 13.9], [-1.48, -0.8, 16.11], [-1.56, -2.36, 18.46], [-1.39, -13.65, 7.12], [-2.78, -12.85, 9.41], [-0.0, -14.46, 11.66], [-1.4, -13.64, 13.9], [-2.79, -12.84, 16.27], [-2.94, -0.02, 18.55], [-4.17, -13.65, 7.12], [-5.56, -12.85, 9.41], [-2.78, 0.0, 11.66], [-4.17, -13.64, 13.92], [-0.02, -12.81, 16.18], [-0.25, -14.42, 18.39], [-2.24, -11.32, 31.28], [-5.18, -10.24, 30.51], [-4.9, -12.42, 28.65], [-2.1, -11.4, 28.32], [-0.71, -9.85, 26.19], [-4.88, -12.44, 25.76], [-3.52, -10.9, 23.68], [-0.74, -9.92, 23.31], [-0.76, -11.97, 21.24], [-3.53, -10.84, 20.66], [-3.63, -0.48, 31.28], [-1.01, -13.85, 30.51], [-0.73, -1.57, 28.65], [-3.49, -0.55, 28.32], [-2.1, -13.47, 26.19], [-0.71, -1.59, 25.76], [-4.85, -0.05, 23.68], [-2.07, -13.48, 23.33], [-1.98, -1.04, 21.24], [-4.65, -0.04, 20.66], [-5.02, -4.09, 31.28], [-2.4, -3.01, 30.51], [-2.12, -5.19, 28.65], [-4.88, -4.17, 28.32], [-3.49, -2.62, 26.19], [-2.1, -5.21, 25.76], [-0.65, -3.67, 23.67], [-3.4, -2.6, 23.3], [-3.51, -4.68, 21.28], [-0.6, -3.58, 20.61], [-0.84, -7.7, 31.28], [-3.79, -6.62, 30.51], [-3.51, -8.8, 28.65], [-0.71, -7.78, 28.32], [-4.88, -6.24, 26.19], [-3.49, -8.82, 25.76], [-2.11, -7.3, 23.67], [-4.86, -6.29, 23.32], [-5.15, -8.33, 21.18], [-2.39, -7.43, 20.63]], "relaxed_positions_A": [[-2.78, -11.24, 7.12], [-4.17, -10.44, 9.41], [-1.39, -12.05, 11.66], [-2.77, -11.24, 13.96], [-4.12, -10.44, 16.25], [-4.18, -12.15, 18.58], [-5.56, -11.24, 7.12], [-1.39, -10.44, 9.41], [-4.17, -12.05, 11.66], [-5.55, -11.23, 13.93], [-1.34, -10.42, 16.27], [-1.42, -11.96, 18.63], [-1.39, -8.83, 7.12], [-2.78, -8.03, 9.41], [0.0, -9.64, 11.66], [-1.37, -8.85, 13.91], [-2.72, -8.03, 16.15], [-2.62, -9.5, 18.61], [-2.78, -6.42, 7.12], [-4.17, -5.62, 9.41], [-1.39, -7.23, 11.66], [-2.78, -6.42, 13.88], [-4.14, -5.61, 16.17], [-4.05, -7.19, 18.46], [-4.17, -8.83, 7.12], [-5.56, -8.03, 9.41], [-2.78, -9.64, 11.66], [-4.15, -8.85, 13.9], [-5.49, -8.05, 16.13], [-5.38, -9.63, 18.59], [-5.56, -6.42, 7.12], [-1.39, -5.62, 9.41], [-4.17, -7.23, 11.66], [-5.57, -6.41, 13.91], [-1.39, -5.57, 16.16], [-1.22, -7.16, 18.36], [-1.39, -4.01, 7.12], [-2.78, -3.21, 9.41], [0.0, -4.82, 11.66], [-1.41, -3.99, 13.91], [-2.85, -3.19, 16.24], [-2.72, -4.8, 18.68], [-2.78, -1.6, 7.12], [-4.17, -0.8, 9.41], [-1.39, -2.41, 11.66], [-2.81, -1.6, 13.9], [-4.21, -0.78, 16.18], [-4.31, -2.37, 18.67], [-4.17, -4.01, 7.12], [-5.56, -3.21, 9.41], [-2.78, -4.82, 11.66], [-4.19, -4.0, 13.93], [-0.03, -3.18, 16.17], [-5.5, -4.81, 18.46], [-5.56, -1.6, 7.12], [-1.39, -0.8, 9.41], [-4.17, -2.41, 11.66], [-0.01, -1.58, 13.9], [-1.45, -0.78, 16.12], [-1.48, -2.39, 18.43], [-1.39, -13.65, 7.12], [-2.78, -12.85, 9.41], [0.0, -14.46, 11.66], [-1.39, -13.62, 13.9], [-2.76, -12.84, 16.26], [-2.85, -0.06, 18.58], [-4.17, -13.65, 7.12], [-5.56, -12.85, 9.41], [-2.78, 0.0, 11.66], [-4.16, -13.63, 13.93], [-0.01, -12.8, 16.18], [-0.13, -14.43, 18.38], [-2.24, -11.27, 31.26], [-5.19, -10.19, 30.5], [-4.9, -12.37, 28.63], [-2.1, -11.35, 28.31], [-0.71, -9.81, 26.17], [-4.89, -12.39, 25.74], [-3.54, -10.84, 23.67], [-0.76, -9.84, 23.28], [-0.77, -11.89, 21.23], [-3.53, -10.83, 20.7], [-3.63, -0.43, 31.26], [-1.01, -13.81, 30.5], [-0.73, -1.53, 28.63], [-3.49, -0.51, 28.31], [-2.1, -13.42, 26.17], [-0.71, -1.55, 25.74], [-4.88, 0.0, 23.67], [-2.1, -13.43, 23.28], [-2.0, -0.99, 21.2], [-4.67, 0.1, 20.69], [-5.02, -4.04, 31.26], [-2.4, -2.96, 30.5], [-2.12, -5.14, 28.63], [-4.88, -4.12, 28.31], [-3.49, -2.58, 26.17], [-2.1, -5.16, 25.74], [-0.67, -3.61, 23.65], [-3.42, -2.56, 23.25], [-3.49, -4.65, 21.25], [-0.6, -3.56, 20.64], [-0.85, -7.66, 31.26], [-3.79, -6.58, 30.5], [-3.51, -8.76, 28.63], [-0.71, -7.74, 28.31], [-4.89, -6.19, 26.17], [-3.49, -8.78, 25.74], [-2.13, -7.24, 23.64], [-4.89, -6.25, 23.27], [-5.09, -8.29, 21.18], [-2.34, -7.41, 20.64]], "largest_force_eV_per_A": 0.061}, "run_times": ["structure search with the learned potential PET-MAD and D3 (112 atoms): 190 s on 16 vCPUs (AMD EPYC).", "r²SCAN+rVV10 relaxation of a slab in our DFT code, 3 runs (40 to 112 atoms): 39 to 507 s each on 16 vCPUs (AMD EPYC).", "r²SCAN+rVV10 single point of a slab in our DFT code, 3 runs (40 to 112 atoms): 13 to 206 s each on 16 vCPUs (AMD EPYC)."]}